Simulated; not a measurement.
{"title": "the first reaction of F₂ near the Ge–Ge back bond of (*Ge)₂GeCl₂, on Ge(100)-(2×1), with one Cl on each dimer atom (after 1 Cl₂)", "sort": "an etchant's first reaction at a bond", "process": "chemical etching, by neutral molecules or atoms in a vacuum, with no ions, light or solvent", "equation": "the surface + F₂(g) → F (on a further Ge56) + F (on the site's own Ge49), with the surface's Ge41–Ge49 (the named bond) and Ge48–Ge56 parted, and Ge41–Ge48 formed", "notation": "A star marks an atom that is bound to the rest of the solid, a dot a dangling bond, and (g) one molecule or atom in the gas.", "surface": "Ge(100)-(2×1), with one Cl on each dimer atom. The surface had already been through (*Ge)₂(*GeCl)GeCl + Cl₂(g) → (*Ge)₂GeCl₂ + *GeCl₂. Each earlier step gave the lowest such product that a search found, whatever its barrier.", "molecules": ["F₂, fluorine"], "method": {"slab": "The slab was cut from the bulk crystal, with 7 atomic layers and an H-capped back. The lowest 2 layers and their H are held. For this record DFT relaxed all but the 32 held atoms of the slab's 82 (Ge₅₆H₁₆Cl₁₀), in a periodic cell of 11.31 by 11.31 Å at 90° (1.28 nm²) that is 27.5 Å high. The cell's sides and the held atoms' places were set beforehand, with our DFT code, another plane-wave PAW code.", "dft": "Plane-wave PAW DFT in VASP 6.6.1, with a cutoff of 500 eV, a 2×2 mesh of k-points shifted from Γ by 0.5 and 0.5 of a step, Gaussian smearing of 0.01 eV and a dipole correction. Each gas is one molecule in a box, at the same cutoff. The PAW datasets are VASP's Cl_h, F_GW_new, Ge_GW, Ge_d and H_GW, whose projectors are applied in real space on slabs. Of an element's two, the one with the d shell as valence is for its atoms in the bonds that the search named, those that leave, those bound to N, O or F before the step, and a gas's. Structures were converged on r²SCAN+rVV10's own forces, to 0.045 eV/Å unless a doubt says otherwise, by our optimiser, in which a learned potential only chooses the next point. Each energy is then a single point from a fresh start, with its total moment held at a whole number. Where a closed shell on a slab had orbitals that polarise easily, or a narrow gap, a start with opposed moments was tried too, and a triplet if that won, if the gap was narrow or, in r²SCAN+rVV10, if one atom had filled and empty levels close together. A molecule with a small gap was tried at other total moments. Other methods began from r²SCAN+rVV10's moments, and on a slab kept an open shell's total. The lowest state is given, and that search can miss a lower one. The values in HSE06-D3(BJ), rev-vdW-DF2 and RPBE are such single points on r²SCAN+rVV10's structures, and not those methods' own minima or saddles. RPBE has no dispersion term, so can put a state that dispersion binds, as it does a large adsorbed molecule, far too high. Short launches in RPBE start each run, seed its spins, and print the charges of r²SCAN+rVV10's orbitals, which they then hold still. Their energies and forces, of which VASP can warn, aren't used. HSE06's exact exchange is on VASP's coarser grid (PRECFOCK = Fast), which by an estimate puts about 1% of such cases off by 0.02 to 0.05 eV, or over 10% of a small value.", "search": "Paths were searched with the potential PET-MAD (PET-MAD-S 1.6, learned from r²SCAN without spin), with D3(BJ) added. From 5 choices of reacting atoms it relaxed 112 poses with the bonds half made, tried to climb from 22 of them to saddles, and drove the bonds from 10 other starts, and found 9 paths, repeats included. The choices were of these sorts: end on; side on. 5 of the lowest paths were then tried in DFT. The record gives one that runs downhill from the gas if there is one, and otherwise the lowest, preferring those without side reactions. Each saddle has a negative curvature in DFT, and was followed down on both sides. A lower path, or another reaction altogether, may exist. Any barrier between the gas and the path's start wasn't searched for in DFT. Beside those counts, a second search from 37 new starts, with another learned potential, offered DFT no further path. Paths that begin after some other reaction were refused.", "zero_point_terms": "They are harmonic, from the vibrations of 10 atoms at and around the reacting bonds, with all the others held. DFT's are from central differences of 0.03 Å, which soften the turning of an X–H, so that a free H₂'s or HF's reads up to about 200i cm⁻¹. "}, "known_errors": ["Where 17 saddles from the same search were set against experiments, mostly for small molecules on silicon and metals, r²SCAN+rVV10's energy from the gas was off by 0.38 eV on average (70% of their mean size), and too low in 16. Against seven measured activation energies of eliminations from silanes, halodisilanes and germanes in the gas, r²SCAN+rVV10 with zero-point terms was off by 0.18 eV on average (8%), and missed our mark on the changes between like reactions (0.28 eV off, or about 100% of their mean size). On those molecules ωB97M-V (7%) and CCSD(T) (5%) met our marks. The highest step of one atom's removal didn't predict the measured activation energies of eight whole etches of Si and SiO₂, and missed our mark. Three of those, all by halogens or their atoms, had a stage for which no path to a stable product was found, and the other five were off by 0.8 eV on average (about 80%). These checks, and any counts of repeated searches, are from calculations in our DFT code, another code. The quickest 26 of 28 steps that were searched afresh in both codes had the same sort of outcome, though in one a search found only a part of the path. Their r²SCAN+rVV10 barriers and other energies differed by a mean 0.018 eV (under 2%), and by at most 0.05 eV but for two reaction energies (0.13 and 0.28 eV), whose searches probably found different products. The other 2 weren't compared.", "In a random 44 steps with a whole barrier, a harder search from another seed moved that by a mean 0.04 eV (3%), and lowered no highest saddle by over 0.05 eV, but in two it found only a barrier 0.3 or 0.5 eV (5 or 48%) higher. Of eight with a partial or stray path, it lowered one by 1.05 eV (75% of those barriers' mean). Of 11 with no barrier, it gave a saddle in one. ", "Energies are electronic ones, extrapolated to no smearing, with no zero-point, thermal or entropy terms and no spin–orbit coupling. They hold for this slab and coverage, and the slab's size wasn't varied for this case.", "A surface that earlier steps prepared may not be in its lowest form. ", "Only this bond was searched, so the etchant may react more easily at another. "], "doubts": ["Some of these results are doubtful; see the notes after them."], "reacting_bonds": {"mechanism_searched": "A search for the cleavage of just this bond found no path from the whole etchant and surface. So this one asked only for one F–F bond's parting beside it, and the equation tells what followed.", "how_the_search_began": "side on", "bonds_to_break": ["F83–F84"], "pairs_that_the_search_drew_together": ["Ge49–F83", "Ge41–F84"], "bonds_free_to_break_or_stay": ["Ge49–Ge41"]}, "outcome": "One saddle was found on the path.", "values": [{"quantity": "barrier"}, {"quantity": "saddle's energy from the gas"}, {"quantity": "reverse barrier"}, {"quantity": "largest rise"}, {"quantity": "adsorption energy", "definition": "The energy of the path's start less that of the reactants apart. It's negative where the gas binds, before it reacts. Only places near the reacting sites were searched.", "eV": {"r²SCAN+rVV10": -0.15, "HSE06-D3(BJ)": -0.01, "rev-vdW-DF2": -0.15, "RPBE": 0.08}, "agreement": "The slab's 3 methods with dispersion agree on the sign, and span 0.14 eV, or 93% of r²SCAN+rVV10's value. RPBE, without dispersion, has the opposite sign to r²SCAN+rVV10.", "zero_point_term_to_add_eV": {"r²SCAN+rVV10": 0.01}}, {"quantity": "reaction energy", "definition": "The energy of the path's end less that of the reactants apart. It's negative where the step releases energy. The product is the minimum in which this path ends, and may not be the lowest.", "eV": {"r²SCAN+rVV10": -5.49, "HSE06-D3(BJ)": -5.09, "rev-vdW-DF2": -5.3, "RPBE": -4.84}, "agreement": "The slab's 3 methods with dispersion agree on the sign, and span 0.40 eV, or 7% of r²SCAN+rVV10's value. RPBE, without dispersion, has the same sign as r²SCAN+rVV10.", "zero_point_term_to_add_eV": {"r²SCAN+rVV10": 0.05}}], "states": {"about": "All of these are r²SCAN+rVV10's, unless a key names another method. An atom's number is its place in the cell, and a bonded neighbour is any atom within about 1.3 times the sum of the covalent radii, which at a saddle can be a mere contact. Energies count from the surface before the step, with any arriving gas far away. An imaginary wavenumber is from DFT's curvature along a direction that the optimiser's model gave, so its size is roughly a lower limit. A slab's gap and edges are those of the whole thin slab at its k-points, surface states and underside included, so they aren't the material's own. Those points omit Γ, so they can overstate even the slab's gap, and serve only to compare states. Where a molecule has no bound empty level, its LUMO is a state of its box. The dipole is the whole cell's, and is positive where its positive end is on top. Bader's charges are left out where their basins were doubtful, and on a slab with covalent bonds between like atoms, where their signs can mislead. Hirshfeld's are on another scale, and are usually several times smaller. ", "in_order": [{"state": "the surface before the step", "is": "a minimum", "lengths_Å": {"Ge49–Ge41": 2.51}, "bonded_neighbours_Å": {"Ge41": "Ge36 2.44, Ge56 2.46, Ge49 2.51, Ge33 2.52", "Ge49": "Cl73 2.14, Cl81 2.22, Ge42 2.41, Ge41 2.51"}, "hirshfeld_charges_e": {"Ge41": 0.01, "Ge49": 0.2}, "gap_eV": {"r²SCAN+rVV10": 1.29, "HSE06-D3(BJ)": 1.66}, "band_edges_from_the_vacuum_eV": {"r²SCAN+rVV10": {"highest_filled": -6.42, "lowest_empty": -5.13}, "HSE06-D3(BJ)": {"highest_filled": -6.68, "lowest_empty": -5.02}}, "dipole_e_Å": -1.16}, {"state": "the arriving gas", "is": "a molecule of F₂", "lengths_Å": {"F83–F84": 1.4}, "bonded_neighbours_Å": {"F83": "F84 1.40", "F84": "F83 1.40"}, "hirshfeld_charges_e": {"F83": 0.0, "F84": 0.0}, "homo_lumo_gap_eV": {"r²SCAN+rVV10": 4.66, "HSE06-D3(BJ)": 7.13}}, {"state": "the path's start", "is": "a minimum", "energy_eV": -0.15, "lengths_Å": {"F83–F84": 1.43, "Ge49–F83": 4.18, "Ge41–F84": 4.57, "Ge49–Ge41": 2.51}, "bonded_neighbours_Å": {"Ge41": "Ge36 2.45, Ge56 2.46, Ge49 2.51, Ge33 2.53", "Ge49": "Cl73 2.14, Cl81 2.21, Ge42 2.41, Ge41 2.51", "F83": "F84 1.43", "F84": "F83 1.43"}, "hirshfeld_charges_e": {"Ge41": 0.01, "Ge49": 0.19, "F83": -0.02, "F84": -0.02}, "gap_eV": {"r²SCAN+rVV10": 1.12, "HSE06-D3(BJ)": 1.66}, "dipole_e_Å": -1.21}, {"state": "the saddle", "is": "a saddle", "energy_eV": 0.04, "lengths_Å": {"F83–F84": 1.58, "Ge49–F83": 2.7, "Ge41–F84": 3.46, "Ge49–Ge41": 2.59}, "bonded_neighbours_Å": {"Ge41": "Ge56 2.48, Ge36 2.52, Ge33 2.54, Ge49 2.59", "Ge49": "Cl73 2.16, Cl81 2.20, Ge42 2.41, Ge41 2.59", "F83": "F84 1.58", "F84": "F83 1.58"}, "hirshfeld_charges_e": {"Ge41": 0.04, "Ge49": 0.21, "F83": -0.12, "F84": -0.07}, "gap_eV": {"r²SCAN+rVV10": 0.5, "HSE06-D3(BJ)": 1.09}, "dipole_e_Å": -1.26}, {"state": "the path's end", "is": "a minimum", "energy_eV": -5.49, "lengths_Å": {"F83–F84": 3.28, "Ge49–F83": 1.76, "Ge41–F84": 3.81, "Ge49–Ge41": 4.56}, "bonded_neighbours_Å": {"Ge41": "Ge56 2.44, Ge33 2.50, Ge36 2.51, Ge48 2.68", "Ge49": "F83 1.76, Cl81 2.13, Cl73 2.16, Ge42 2.48", "F83": "Ge49 1.76", "F84": "Ge56 1.74"}, "hirshfeld_charges_e": {"Ge41": 0.04, "Ge49": 0.34, "F83": -0.22, "F84": -0.22}, "gap_eV": {"r²SCAN+rVV10": 1.21, "HSE06-D3(BJ)": 1.57}, "dipole_e_Å": -1.24, "other_bonds_since_the_reactants": "Ge41–Ge48 and Ge56–F84 formed, and Ge48–Ge56 parted"}]}, "structures": {"about": "Positions in Å of the reacting groups and the atoms that hold them, with the vacuum along +z. The minima and saddles are r²SCAN+rVV10's. The slab is periodic in its plane, so two bonded atoms may be printed a cell apart.", "the path's start": "Ge33 2.88 5.61 12.79; Ge36 5.72 2.80 12.53; Ge41 4.44 4.14 14.13; Ge42 7.15 7.23 13.91; Ge48 1.48 1.41 14.07; Ge49 5.93 5.74 15.36; Ge56 3.43 2.25 15.33; Cl73 4.41 6.73 16.50; Cl81 7.55 5.67 16.87; F83 5.37 5.07 19.46; F84 4.48 4.25 18.70", "the saddle": "Ge33 2.88 5.62 12.79; Ge36 5.69 2.89 12.65; Ge41 4.40 4.28 14.32; Ge42 7.22 7.16 13.85; Ge48 1.47 1.38 14.03; Ge49 5.99 5.93 15.52; Ge56 3.40 2.23 15.30; Cl73 5.11 7.71 16.36; Cl81 7.65 5.72 16.95; F83 4.84 5.39 17.89; F84 3.89 4.14 17.74"}, "notes_on_the_results": {"doubts": ["The layer is crowded, with a Cl of the reacting atom 2.97 Å from another atom's, and the energies include that strain or its relief.", "By the path's end, Ge48–Ge56 parted too. The search didn't ask for that, and the energies include it."]}, "run_times": ["search for the lowest product with the learned potential PET-MAD and D3(BJ), 2 runs (82 to 84 atoms): 243 to 245 s each on 16 vCPUs (AMD EPYC, Intel Xeon).", "r²SCAN+rVV10 relaxation in VASP, with the learned potential PET-MAD choosing the steps, 2 runs (80 to 82 atoms): 641 to 1,161 s each on 16 vCPUs (AMD EPYC).", "r²SCAN+rVV10 single point in VASP, after a rough start in RPBE, 14 runs (80 to 84 atoms): 304 to 1,574 s each on 32 vCPUs (AMD EPYC, Intel Xeon).", "r²SCAN+rVV10 relaxation of a molecule in VASP, with the learned potential PET-MAD choosing the steps, 2 runs (2 atoms): 92 to 123 s each on 8 vCPUs (AMD EPYC).", "r²SCAN+rVV10 single point of a molecule in VASP, after a rough start in RPBE, 2 runs (2 atoms): 95 to 130 s each on 8 vCPUs (AMD EPYC).", "relaxations with the learned potential PET-MAD and D3(BJ) (82 atoms): 171 s on 8 vCPUs (AMD EPYC).", "search for the step's paths with the learned potential PET-MAD and D3(BJ), 2 runs (84 atoms): 2,264 to 4,795 s each on 16 vCPUs (AMD EPYC).", "starts for a second search with the learned potential PET-MAD and D3(BJ), 2 runs (84 atoms): 166 to 324 s each on 8 vCPUs (AMD EPYC, Intel Xeon).", "searches for saddles and their ends with a learned potential, and not DFT, 2 runs (84 atoms): 67 to 93 s each on one shared H100.", "r²SCAN+rVV10 relaxation in VASP, with the learned potential PET-MAD choosing the steps, 9 runs (82 to 84 atoms): 436 to 1,861 s each on 32 vCPUs (AMD EPYC, Intel Xeon).", "r²SCAN+rVV10 search for saddles and their ends in VASP, with the learned potential PET-MAD choosing the steps, 2 runs (84 atoms): 12,868 to 21,004 s each on 32 vCPUs (AMD EPYC).", "rev-vdW-DF2 single point of a molecule in VASP, after a rough start in RPBE (2 atoms): 82 s on 8 vCPUs (AMD EPYC).", "RPBE single point of a molecule in VASP, after a rough start in RPBE (2 atoms): 48 s on 8 vCPUs (AMD EPYC).", "HSE06-D3(BJ) single point of a molecule in VASP, after a rough start in RPBE (2 atoms): 30 s on 8 vCPUs (AMD EPYC).", "rev-vdW-DF2 single point in VASP, after a rough start in RPBE, 6 runs (82 to 84 atoms): 256 to 3,255 s each on 16 vCPUs (AMD EPYC).", "RPBE single point in VASP, after a rough start in RPBE, 6 runs (82 to 84 atoms): 168 to 698 s each on 16 vCPUs (AMD EPYC).", "HSE06-D3(BJ) single point in VASP, after a rough start in RPBE, 6 runs (82 to 84 atoms): 1,250 to 12,392 s each on 32 vCPUs (AMD EPYC, Intel Xeon).", "r²SCAN+rVV10 force constants by finite differences in VASP, 6 runs (82 to 84 atoms): 5,259 to 20,682 s each on 32 vCPUs (AMD EPYC, Intel Xeon).", "r²SCAN+rVV10 force constants by finite differences in VASP (2 atoms): 323 s on 8 vCPUs (AMD EPYC).", "search for open lines to the bond with the learned potential PET-MAD and D3(BJ) (84 atoms): 487 s on 16 vCPUs (AMD EPYC).", "r²SCAN+rVV10 search for a direct attack in VASP, with the learned potential PET-MAD choosing the steps, 3 runs (84 atoms): 4,886 to 17,005 s each on 32 vCPUs (AMD EPYC, Intel Xeon).", "search for an intact product with the learned potential PET-MAD and D3(BJ) (84 atoms): 191 s on 16 vCPUs (Intel Xeon)."]}